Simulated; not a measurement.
{"series": "Loss of NiPr2 from MH2(NiPr2) as a radical, in the gas", "what_changes": "the central atom, M", "about": "These values are gathered from the members' own records, and the series may have further members that aren't given here. A pair of members is compared in the methods that have both. The methods disagree on it if two put it in opposite orders, each by more than any stated margin, and it's otherwise too close to tell if one is within that margin. Signs are counted likewise. A percentage is null where the mean size is within the margin. Agreement between methods doesn't show that they're right.", "quantities": [{"quantity": "the reaction's enthalpy at 298 K, in kJ/mol", "methods_and_checks": ["Single points, in Gaussian bases, on PBE0-D3(BJ) structures, with shared vibrational and spin–orbit terms. CCSD(T) is in a triple-zeta basis, with MP2's correction to quadruple zeta. A member may never have been made. The check that follows covers only the members that are marked as within it. On 36 measured main-group bond enthalpies (nearly all to H, halogens or alkyls, and none of them to Ga or In), ωB97M-V is off by a mean of 10 kJ/mol (3.1%), and passes the marks that were set beforehand."], "members": [{"member": "BH2(NiPr2)", "ωB97M-V": 552.1, "PBE0-D3(BJ)": 533.3, "r²SCAN-D4": 513.4, "ωB97M(2)": 552.0, "CCSD(T)": 544.2}, {"member": "AlH2(NiPr2)", "ωB97M-V": 397.1, "PBE0-D3(BJ)": 369.2, "r²SCAN-D4": 360.4, "ωB97M(2)": 396.1, "CCSD(T)": 393.0}, {"member": "GaH2(NiPr2)", "ωB97M-V": 328.9, "PBE0-D3(BJ)": 316.9, "r²SCAN-D4": 308.0, "ωB97M(2)": 341.0, "CCSD(T)": 343.6}, {"member": "InH2(NiPr2)", "ωB97M-V": 263.0, "PBE0-D3(BJ)": 248.1, "r²SCAN-D4": 236.9, "ωB97M(2)": 271.7, "CCSD(T)": 271.1}, {"member": "PH2(NiPr2)", "ωB97M-V": 272.9, "PBE0-D3(BJ)": 258.6, "r²SCAN-D4": 236.3, "ωB97M(2)": 274.3, "CCSD(T)": 264.9}, {"member": "AsH2(NiPr2)", "ωB97M-V": 211.2, "PBE0-D3(BJ)": 204.9, "r²SCAN-D4": 186.8, "ωB97M(2)": 221.7, "CCSD(T)": 214.7}, {"member": "SbH2(NiPr2)", "ωB97M-V": 193.5, "PBE0-D3(BJ)": 186.4, "r²SCAN-D4": 169.2, "ωB97M(2)": 203.0, "CCSD(T)": 198.3}, {"member": "BiH2(NiPr2)", "ωB97M-V": 151.7, "PBE0-D3(BJ)": 146.9, "r²SCAN-D4": 131.9, "ωB97M(2)": 162.1, "CCSD(T)": 159.9}], "agreement": {"margin": 4.0, "all methods": {"on_each_member's_sign": {"agree": 8, "disagree": 0}, "on_each_pair's_order": {"agree": 27, "disagree": 1}}, "PBE0-D3(BJ) against ωB97M-V": {"on_each_member's_sign": {"agree": 8, "disagree": 0}, "on_each_pair's_order": {"agree": 28, "disagree": 0}, "mean_difference": -13.3, "mean_absolute_difference_as_percent_of_the_mean_size": 4.5, "mean_absolute_difference_in_changes_between_members_as_percent_of_their_mean_size": 6.0}, "r²SCAN-D4 against ωB97M-V": {"on_each_member's_sign": {"agree": 8, "disagree": 0}, "on_each_pair's_order": {"agree": 27, "disagree": 0, "too_close_to_tell": 1}, "mean_difference": -28.4, "mean_absolute_difference_as_percent_of_the_mean_size": 9.6, "mean_absolute_difference_in_changes_between_members_as_percent_of_their_mean_size": 6.0}, "ωB97M(2) against ωB97M-V": {"on_each_member's_sign": {"agree": 8, "disagree": 0}, "on_each_pair's_order": {"agree": 27, "disagree": 0, "too_close_to_tell": 1}, "mean_difference": 6.44, "mean_absolute_difference_as_percent_of_the_mean_size": 2.3, "mean_absolute_difference_in_changes_between_members_as_percent_of_their_mean_size": 4.1}, "CCSD(T) against ωB97M-V": {"on_each_member's_sign": {"agree": 8, "disagree": 0}, "on_each_pair's_order": {"agree": 27, "disagree": 1}, "mean_difference": 2.41, "mean_absolute_difference_as_percent_of_the_mean_size": 2.5, "mean_absolute_difference_in_changes_between_members_as_percent_of_their_mean_size": 6.6}}}, {"quantity": "the length of the bond that breaks, in Å", "methods_and_checks": ["Relaxed in PBE0-D3(BJ), in the DFT code. On 33 measured gas-phase bond lengths, PBE0-D3(BJ) is off by a mean of 0.009 Å (0.5%), and passes the marks that were set beforehand."], "members": [{"member": "BH2(NiPr2)", "PBE0-D3(BJ)": 1.384}, {"member": "AlH2(NiPr2)", "PBE0-D3(BJ)": 1.776}, {"member": "GaH2(NiPr2)", "PBE0-D3(BJ)": 1.814}, {"member": "InH2(NiPr2)", "PBE0-D3(BJ)": 2.024}, {"member": "PH2(NiPr2)", "PBE0-D3(BJ)": 1.684}, {"member": "AsH2(NiPr2)", "PBE0-D3(BJ)": 1.841}, {"member": "SbH2(NiPr2)", "PBE0-D3(BJ)": 2.025}, {"member": "BiH2(NiPr2)", "PBE0-D3(BJ)": 2.136}]}]}